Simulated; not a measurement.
{"formula": "BaZnIrO5", "space_group": "C2/c", "property": "dielectric response", "method": {"name": "r²SCAN finite displacements for the vibrations and the Born charges, by forces and Berry phases, and HSE06 perturbation theory for the electronic permittivity, at 0 K, in its magnetic order", "program": "dft", "known_error": "In our tests of this method on magnetic insulators in which HSE06 gave a value, most of them with a U, the electronic permittivity was typically 5% from the measured one (12 crystals, whose mean errors reached 10%), and the static one typically 7% (15, many measured at room temperature, whose mean errors reached 21%), but no tested crystal had a moment on a 4d or 5d metal."}, "notes": ["Perturbation theory here doesn't take r²SCAN with spin, so the electronic permittivity is HSE06's, on the same structure.", "The indices and the reflectance, at normal incidence, hold well below the gap and above the vibrations, and the polarisability is by Clausius and Mossotti's relation. A single permittivity is a mean over directions, and the single index and the reflectance follow from the mean electronic permittivity. The principal indices are listed lowest first, and the birefringence is their spread.", "Tensors have x along a and y in the plane of a and b, and a Born tensor is that of the atom at its site's listed position, with a row for each direction of the field. An element's sites are numbered in the structure's order.", "The listed frequencies are harmonic, at Γ and transverse, with each degenerate set given once. Stability away from Γ wasn't calculated.", "The values leave out spin–orbit coupling.", "The remaining notes are on the crystal's structure and ground state.", "With spin–orbit coupling a gap in r²SCAN is usually too narrow, so it needn't be nearer the real one than the gap without.", "The magnetic orders were compared without spin–orbit coupling, which is strong on Ir, and can change which is lowest.", "r²SCAN can choose the wrong magnetic order, or give one to a crystal that really has none."], "caution": "Some of these results are doubtful; see the notes after them.", "values": {"static_permittivity": 22.5, "electronic_permittivity": 6.84, "ionic_permittivity": 15.7, "refractive_index": 2.61, "principal_refractive_indices": [2.491, 2.499, 2.838], "birefringence": 0.347, "reflectance_below_the_gap": 0.2, "electronic_polarisability_Å3_per_formula_unit": 17.6, "static_permittivity_tensor": [[24.9, 0, -3.3], [0, 16.1, 0], [-3.3, 0, 26.4]], "electronic_permittivity_tensor": [[6.33, 0, -0.38], [0, 6.21, 0], [-0.38, 0, 7.97]], "born_charges_e": [{"site": "Ba", "mean": 2.86, "tensor": [[3.18, 0, 0.41], [0, 3.0, 0], [0.79, 0, 2.4]]}, {"site": "Zn", "mean": 2.84, "tensor": [[2.6, 0, 1.04], [0, 3.41, 0], [0.03, 0, 2.51]]}, {"site": "Ir", "mean": 8.23, "tensor": [[7.33, -0.41, -1.83], [0.59, 6.27, 0.04], [-0.71, 1.73, 11.09]]}, {"site": "O1", "mean": -3.63, "tensor": [[-1.78, 0, 2.43], [0, -1.74, 0], [2.36, 0, -7.38]]}, {"site": "O2", "mean": -2.45, "tensor": [[-1.76, -0.28, -0.03], [-0.6, -3.42, -0.51], [-0.27, -1.11, -2.18]]}, {"site": "O3", "mean": -2.69, "tensor": [[-3.9, -0.86, -0.99], [-1.1, -2.05, -0.5], [-0.96, -0.51, -2.13]]}], "infrared_active_frequencies_cm-1": [59, 109, 120, 137, 155, 156, 191, 197, 219, 281, 292, 318, 342, 354, 358, 381, 407, 421, 465, 531, 564, 579, 648, 679], "permittivity_that_each_adds": [2.03, 0.46, 0.08, 0.28, 2.1, 0.47, 0.14, 1.08, 0.0, 2.82, 0.2, 0.0, 0.54, 0.59, 0.45, 0.16, 0.2, 0.94, 0.01, 0.7, 0.64, 1.06, 0.62, 0.08], "other_optical_frequencies_cm-1": [15, 68, 107, 118, 157, 165, 211, 236, 239, 292, 322, 342, 374, 398, 443, 485, 549, 582, 625, 709, 797], "highest_polar_longitudinal_frequency_cm-1": 807}, "structure": {"cell": {"a": 6.811, "b": 9.579, "c": 7.312, "beta": 111.02}, "sites": [["Ba", "4e", 0, 0.3386, 0.25], ["Zn", "4e", 0, 0.691, 0.25], ["Ir", "4a", 0, 0, 0], ["O", "4e", 0, 0.0591, 0.25], ["O", "8f", 0.0928, 0.1858, 0.5896], ["O", "8f", 0.2111, 0.4361, 0.9287]], "relaxed_in": "r²SCAN", "starting_structure": "a calculated one from the Alexandria database"}, "ground_state": {"method": "r²SCAN", "program": "dft", "energy_above_hull_meV_per_atom": 61, "magnetic_order": "antiferromagnetic"}, "notes_on_the_results": {"notes": ["Of the 15.7 that the ions add to the mean permittivity, 2.82 comes from the vibration at 281 cm⁻¹ (kinetic energy 79% O and 14% Ir), 2.10 from that at 155 cm⁻¹ (37% Ir, 35% Zn, 17% O and 11% Ba) and 2.03 from that at 59 cm⁻¹ (66% Ba and 24% Ir). The polar vibrations' mean frequency, weighted by what each adds and taken over inverse squares, is 136 cm⁻¹.", "The lowest optical vibration's kinetic energy is 52% Ba, 28% O and 20% Zn, and the highest one's 100% O.", "The lowest frequency is too near zero to tell whether the crystal would distort, since for such a vibration a real one under 20 cm⁻¹ can't be told from an imaginary one.", "Where the gap without exact exchange is narrow or closed, as it is here, HSE06's electronic permittivity can be far off.", "Whether it has a gap depends on its magnetic state, since it is a metal in at least one other that was tried.", "The structure's symmetry forbids piezoelectricity.", "For comparison, the crystal was relaxed again and calculated wholly in PBEsol, with a U of 2.5 eV on Ir. Its volume there is 1.4% smaller. Its gap on the k-mesh is then 0.32 eV. That gives a mean electronic permittivity of 15.11 and a static one of 30.0, with the lowest vibration at 29 cm⁻¹. That relaxation, and any run in PBEsol with phonons or Berry phases, count in this record's times, but not in its values.", "The remaining notes are on the crystal's structure and ground state.", "The ground state's band edges weren't searched for again with spin–orbit coupling, so its gap with that may be too wide.", "Without a U, the gap in r²SCAN of a compound with moments on an open d shell can be several times too narrow."]}, "run_times": {"this_property": ["r²SCAN finite-difference Γ-point phonons with their ground state (32 atoms, 90 k-points, spin-polarised): 29 min on 16 vCPUs (Intel Xeon).", "r²SCAN single point with Berry-phase polarisation, 25 runs (32 atoms, 120 k-points, spin-polarised): 28 s to 2.9 min each on 16 vCPUs, summing to 49 min.", "HSE06 single point (32 atoms, 20 k-points, spin-polarised): 75 s on 16 vCPUs (Intel Xeon).", "HSE06 DFPT permittivity and Born charges with their ground state (32 atoms, 20 k-points, further k-points of its own for the field's response, spin-polarised): 50 min on 32 vCPUs (Intel Xeon).", "PBEsol+U single point, 6 runs (32 atoms, 24 k-points, spin-polarised): 16 to 43 s each on 4 vCPUs, summing to 3.1 min.", "PBEsol+U single point, 2 runs (32 atoms, spin-polarised): 34 s (90 k-points) and 51 s (96 k-points) on 16 vCPUs (Intel Xeon).", "PBEsol+U search for the lowest filling of the orbitals (32 atoms, 8 k-points, spin-polarised, light settings): 8 s on 4 vCPUs (AMD EPYC).", "PBEsol+U relaxation (32 atoms, 48 k-points, spin-polarised, 6 steps): 40 s on 16 vCPUs (Intel Xeon).", "PBEsol+U single point with band energies, 2 runs (32 atoms, 90 k-points, spin-polarised): 28 s (bands at 10 k-points) and 74 s (bands at 123 k-points) on 16 vCPUs (Intel Xeon).", "PBEsol+U DFPT Γ-point phonons, permittivity and Born charges with their ground state (32 atoms, 90 k-points, 108-point k-mesh for the density and further k-points of its own for the field's response, spin-polarised): 4.0 min on 32 vCPUs (AMD EPYC).", "Together these used 51 vCPU-hours."]}}